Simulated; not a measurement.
{"formula": "BaRhAsO6", "space_group": "P312", "property": "magnetic ground state among collinear orders", "method": {"name": "r²SCAN", "program": "dft", "known_error": "On insulators without a U in our tests, it told rightly whether a magnet has a net moment or is an antiferromagnet in 124 of 135, missed measured ordered moments by 0.4 μB on average, and gave an order to 9 of 22 that really have none. Its competing phases and elements may have used any of our builds. Put on one zero, their energies agreed within 0.13 meV per atom in nine of ten, but about one magnetic run in fifty ended in another state."}, "notes": ["The moments are spins alone, and a site's is that within a sphere whose radius is about 0.4 of its atom's shortest bond. That holds only a third to three quarters of a 4d or 5d ion's spin.", "The nearest spins form triangles, whose three spins can't all be opposed. So a non-collinear order, which this search leaves out, may be lower."], "caution": "Some of these results are doubtful; see the notes after them.", "structure": {"cell": {"a": 5.068, "c": 5.78}, "sites": [["Ba", "1a", 0, 0, 0], ["Rh", "1d", "1/3", "2/3", 0.5], ["As", "1f", "2/3", "1/3", 0.5], ["O", "6l", 0.3978, 0.016, 0.315]], "relaxed_in": "r²SCAN", "starting_structure": "a calculated one from the Alexandria database"}, "values": {"magnetic_order": "antiferromagnetic", "kind_of_order_is_decided_in_this_method": true, "net_moment_μB_per_formula_unit": 0.0, "site_moments_μB": {"Rh": [0.87, -0.87], "O": [0.12, -0.12]}, "list_of_orders": [{"order": "the ground state's order (spins opposed in 2/3 of the Rh–Rh pairs at 5.07 Å and none at 5.78 Å)", "energy_meV_per_magnetic_atom": -3.8}, {"order": "spins opposed in none of the Rh–Rh pairs at 5.07 Å and all at 5.78 Å", "energy_meV_per_magnetic_atom": -3.2}, {"order": "spins opposed in 2/3 of the Rh–Rh pairs at 5.07 Å and all at 5.78 Å", "energy_meV_per_magnetic_atom": -2.8}, {"order": "spins opposed in 2/3 of the Rh–Rh pairs at 5.07 Å and half at 5.78 Å", "energy_meV_per_magnetic_atom": -2.0}, {"order": "parallel spins", "energy_meV_per_magnetic_atom": 0}]}, "ground_state": {"method": "r²SCAN", "program": "dft", "energy_above_hull_meV_per_atom": 96}, "notes_on_the_results": {"notes": ["By their coarse meshes of k-points, the list's energies can be several meV off.", "Spins are opposed in 2/3 of the Rh–Rh pairs at 5.07 Å and in none at 5.78 Å. The spins form alternating (100) layers, 4.4 Å apart.", "This is the lowest state found from six collinear starts. The list's distances and energies, per Rh, are from rougher runs with fewer k-points, on the structure relaxed from parallel spins. With the two compared states relaxed and with the full k-points, this state lies 4.2 meV per Rh below parallel spins. The list leaves out the state without moments, which lies at +361.", "Without a U, the gap in r²SCAN of a compound with moments on an open d shell can be several times too narrow.", "The ground state leaves out spin–orbit coupling, which is strong on Rh, and can change or remove the moments, and with them the order and any gap."]}}